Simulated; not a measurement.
{"formula": "Sc9Al3N2", "space_group": "P-3m1", "property": "surface energy and work function", "of": {"face": "(0 0 0 1)", "termination": "Sc3Al, with N at 1.28 Å, Sc3Al at 2.54 Å and N at 3.80 Å beneath it as cut"}, "method": {"name": "r²SCAN on a slab", "program": "dft", "known_error": "In our r²SCAN tests on four faces of Fe and Ni, work functions were 0.25 to 1.0 eV too low, and Fe's mean surface energy matched measurement; other magnets' are untested."}, "notes": ["The slab was started in the crystal's magnetic order, and no other was tried at the face.", "The surface stress is rough: in our test on one face of a metal, it went from 0.8 to 1.9 N/m with the mesh and the thickness.", "The cut breaks 17.7 Sc–Al (3.12 Å) and 17.7 Sc–Sc (3.19 Å) bonds per nm², for the two new faces together.", "The slab is bare and stoichiometric. A learned potential (PET-OMat) chose its cut and starting positions, from which r²SCAN relaxed it. A reconstruction may have been missed, and no other thickness was tried."], "caution": "The crystal's structure or ground state is in some doubt; see the notes after the results.", "values": {"surface_energy_J_per_m2": 1.3, "work_function_eV": 3.84, "tensile_surface_stress_averaged_over_directions_N_per_m": 1.2, "outer_atoms_move_out_from_slab_middle_A": {"Sc": 0.03, "Al": -0.06}}, "structure": {"cell": {"a": 6.252, "c": 7.669}, "sites": [["Sc", "3e", 0.5, 0, 0], ["Sc", "6i", 0.1693, 0.8307, 0.3297], ["Al", "1a", 0, 0, 0], ["Al", "2d", "1/3", "2/3", 0.6642], ["N", "2d", "1/3", "2/3", 0.1638]], "relaxed_in": "r²SCAN", "starting_structure": "a calculated one from the Alexandria database", "slab": {"atoms": 28, "thickness_A": 15.3, "surface_cell": {"a": 6.25, "b": 6.25, "gamma": 120.0}}}, "ground_state": {"method": "r²SCAN", "program": "dft", "energy_above_hull_meV_per_atom": 35, "magnetic_order": "ferromagnetic", "kind_of_order_is_decided_in_this_method": false}, "notes_on_the_results": {"notes": ["The remaining notes are on the crystal's structure and ground state.", "The magnetic order is undecided, since the lowest states are too close to rank with confidence. DFT often gives a metal weak moments that the real one lacks, so this one's may not be real."]}, "run_times": {"this_property": ["The learned potential PET-OMat, first guess at the structure, which DFT may not use (14 atoms): 9 s on 4 vCPUs (Intel Xeon).", "The learned potential PET-OMat, screening and relaxations of candidate slabs, 3 runs (at most 96 atoms): from 40 s (1 face) to 2.9 min (13 faces) on 16 vCPUs, summing to 5.0 min.", "r²SCAN relaxation in a fixed cell (28 atoms, 36 k-points, spin-polarised, cell with vacuum, 4 steps): 66 s on 4 vCPUs (AMD EPYC 9R45).", "r²SCAN relaxation in a fixed cell, 3 runs (spin-polarised, cell with vacuum, 5 steps): from 2.5 min (28 atoms, 30 k-points) to 2.6 min (42 atoms, 36 k-points) on 16 vCPUs, summing to 7.6 min.", "r²SCAN single point, 2 runs (spin-polarised): 73 s (14 atoms, 9×9×9 k-mesh) and 1.9 min (28 atoms, 81 k-points, cell with vacuum) on 4 vCPUs.", "r²SCAN single point, 6 runs (spin-polarised): from 2.5 min (28 atoms, 432 k-points) to 6.2 min (56 atoms, 36 k-points, cell with vacuum) on 16 vCPUs, summing to 25 min.", "Together these used 10 vCPU-hours.", "These runs were for 4 cuts of its faces together."]}}